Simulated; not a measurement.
{"formula": "Hf2Pd4Cu3", "space_group": "C2/m", "property": "relaxed structure and formation energy", "method": {"name": "r²SCAN", "program": "dft", "known_error": "On alloys and other crystals with few anions or none in our tests, it missed measured formation enthalpies by 0.05 eV per atom and volumes by 1.5% on average. Its competing phases and elements may have used any of our builds. Put on one zero, their energies agreed within 0.13 meV per atom in nine of ten, but about one magnetic run in fifty ended in another state."}, "notes": ["A learned potential took the relaxation's first steps, and DFT finished it. No distortion of lower symmetry was looked for, except any that an order of spins or orbitals brings, so the crystal may be unstable against one.", "The values with spin–orbit coupling rest on a further run, with no atom moved. All the others leave it out.", "The hull is built from a list of measured and predicted phases of these elements, in the same method. Most of those were relaxed by a learned potential and then loosely by DFT, which in a few left the potential's cell as it was.", "In our tests the cohesive energies of 22 transition metals missed by 0.4 eV per atom on average, and a compound carries its elements' errors in proportion.", "The states at the Fermi level are averaged over about 0.1 eV.", "A label such as Pd1 counts that element's sites, in the structure's order.", "The formation energy is relative to hcp Hf, fcc Pd (ferromagnetic in r²SCAN, unlike the real metal; the moments lower that metal by about 10 meV per Pd atom) and fcc Cu.", "Our list of phases has no other structure of this formula, so none was compared."], "structure": {"cell": {"a": 8.683, "b": 3.926, "c": 8.265, "beta": 107.76}, "sites": [["Hf", "4i", 0.3247, 0, 0.7717], ["Pd", "4i", 0.015, 0, 0.3385], ["Pd", "4i", 0.3392, 0, 0.1109], ["Cu", "2a", 0, 0, 0], ["Cu", "4i", 0.3432, 0, 0.4495]], "relaxed_in": "r²SCAN", "before_relaxation": {"source": "a calculated one from the Alexandria database", "space_group": "C2/m", "cell": {"a": 8.768, "b": 3.944, "c": 8.374, "beta": 107.65}, "sites": [["Hf", "4i", 0.3262, 0, 0.773], ["Pd", "4i", 0.0134, 0, 0.3378], ["Pd", "4i", 0.3385, 0, 0.1105], ["Cu", "2a", 0, 0, 0], ["Cu", "4i", 0.3412, 0, 0.4496]]}}, "values": {"formation_energy_eV_per_atom": -0.527, "energy_above_hull_meV_per_atom": 74, "cohesive_energy_eV_per_atom": 5.06, "band_gap_eV": 0.0, "states_at_fermi_level_per_eV_per_atom": 0.44, "unenhanced_sommerfeld_coefficient_mJ_per_K2_per_mol_of_atoms": 1.04, "density_g_per_cm3": 12.05, "volume_Å3_per_atom": 14.91, "magnetic_order": "none", "formation_energy_with_spin_orbit_eV_per_atom": -0.529, "band_gap_with_spin_orbit_eV": 0.0, "states_at_fermi_level_with_spin_orbit_per_eV_per_atom": 0.43, "dimensions_of_bonding": 3, "is_polar": false, "nearest_neighbours_Å": {"Cu–Cu": 2.59, "Pd–Cu": 2.67, "Hf–Cu": 2.72}, "neighbours": {"Hf": "5 Cu (1 at 2.72, 2 at 2.77 and 2 at 2.82 Å) and 7 Pd at 2.72 to 2.81 Å [cuboctahedron]", "Pd1": "6 Cu at 2.67 to 2.78 Å, 3 Hf (2 at 2.72 and 1 at 2.81 Å) and 3 Pd (1 at 2.76 and 2 at 2.82 Å) [cuboctahedron]", "Pd2": "4 Cu (2 at 2.72, 1 at 2.79 and 1 at 2.81 Å), 4 Hf (3 at 2.77 and 1 at 2.78 Å) and 4 Pd (2 at 2.81 and 2 at 2.82 Å) [cuboctahedron]", "Cu1": "8 Pd (4 at 2.72, 2 at 2.76 and 2 at 2.81 Å) and 4 Hf at 2.82 Å [cuboctahedron]", "Cu2": "3 Cu (1 at 2.59 and 2 at 2.83 Å), 6 Pd at 2.67 to 2.79 Å and 3 Hf (1 at 2.72 and 2 at 2.77 Å) [cuboctahedron]"}, "shortest_distances_of_other_pairs_Å": {"Hf–Hf": 3.93}, "lowest_mixture_of_other_formulas": [{"formula": "HfPdCu4", "space_group": "F-43m", "share_of_atoms": 0.467, "formation_energy_eV_per_atom": -0.333, "structure_is_from": "OQMD"}, {"formula": "HfPd3", "space_group": "P6_3/mmc", "share_of_atoms": 0.4, "formation_energy_eV_per_atom": -0.881, "structure_is_from": "the Materials Project"}, {"formula": "Hf2Pd3Cu", "space_group": "P4mm", "share_of_atoms": 0.133, "formation_energy_eV_per_atom": -0.7, "structure_is_from": "OQMD"}], "energy_above_that_mixture_meV_per_atom": 74}, "notes_on_the_results": {"notes": ["No lower state came from starting with parallel or opposed spins."]}, "run_times": {"relaxation_and_ground_state": ["The learned potential PET-MAD, first guess at the structure, which DFT may not use (9 atoms): 16 s on 4 vCPUs (AMD EPYC).", "r²SCAN single point, 7 runs (9 atoms): from 10 s (72 k-points, spin-polarised) to 32 s (240 k-points, spin-polarised, light settings) on 4 vCPUs (AMD EPYC), summing to 2.1 min.", "r²SCAN single point, 5 runs: from 29 s (9 atoms, 675 k-points) to 63 s (18 atoms, 160 k-points, spin-polarised, light settings) on 16 vCPUs (Intel Xeon), summing to 3.7 min.", "r²SCAN relaxation (9 atoms, 288 k-points, 5 steps): 22 s on 16 vCPUs (Intel Xeon).", "r²SCAN single point with band energies (9 atoms, 320 k-points, bands at 432 k-points): 12 s on 16 vCPUs (AMD EPYC).", "r²SCAN single point with density of states (9 atoms, 144 k-points, 1,152-point k-mesh for the density of states): 23 s on 16 vCPUs (Intel Xeon).", "r²SCAN+SOC single point with density of states (9 atoms, 144 k-points, 1,152-point k-mesh for the density of states): 70 s on 16 vCPUs (Intel Xeon).", "Together these used 1.7 vCPU-hours."]}}